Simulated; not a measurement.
{"formula": "Na3Np2NbN6", "space_group": "P-1", "property": "electric field gradients and quadrupole couplings", "method": {"name": "r²SCAN", "program": "dft", "known_error": "In our tests on 74 crystals, none a known magnet or with a U, 83 quadrupole couplings lay typically 10% from the measured ones, but small ones can be far off, and in four salts with nearly degenerate d orbitals Fe's Mössbauer splittings were mostly 1.6 to 3 times too large."}, "notes": ["The gradients are for atoms at rest. Vzz is the tensor's principal value of largest size. A coupling is the size of eQVzz/h, for the isotope's tabulated quadrupole moment Q (Stone, IAEA, INDC(NDS)-0833, 2021). A site's number counts its element's sites in the structure's order.", "Spin–orbit coupling is left out, which can move the gradients at and beside Np. In our tests it moved some heavy elements' by next to nothing, and Bi's in Bi₂Se₃ by over half.", "The gradients are those of the magnetic state, whose order, uneven filling of the orbitals or slight distortion can give a site a gradient or an asymmetry that the structure's symmetry forbids. Where it makes a site's atoms differ, the largest is given. An NQR line leaves out the hyperfine field of that order, which would split it.", "The remaining notes are on the crystal's structure and ground state.", "A partly filled 5f shell has several states in r²SCAN, and a calculation can end in one that is up to 0.1 eV per atom above the lowest, with another gap and another ranking of the magnetic orders. An order of the 5f electrons can distort a crystal far more here than it really does: in our tests it strained a cubic one by 3.5%.", "The ground state's moments on neptunium are the spins alone, without the orbital moments that spin–orbit coupling brings. The real moments on neptunium, and their order, may be quite different, or they may vanish.", "r²SCAN puts the filled 5f levels of neptunium too high and the empty ones too low, so the real gap may be much wider than r²SCAN's.", "With spin–orbit coupling a gap in r²SCAN is usually too narrow, so it needn't be nearer the real one than the gap without.", "r²SCAN can choose the wrong magnetic order, or give one to a crystal that really has none."], "caution": "The crystal's structure or ground state is in some doubt; see the notes after the results.", "structure": {"cell": {"a": 5.848, "b": 6.82, "c": 9.009, "alpha": 77.61, "beta": 78.4, "gamma": 72.49}, "sites": [["Na", "2i", 0.2402, 0.4214, 0.078], ["Na", "2i", 0.2498, 0.7432, 0.7543], ["Na", "2i", 0.2558, 0.0849, 0.4143], ["Np", "2i", 0.2468, 0.5854, 0.4152], ["Np", "2i", 0.2539, 0.9198, 0.0811], ["Nb", "2i", 0.2533, 0.2398, 0.739], ["N", "2i", 0.0029, 0.1202, 0.6848], ["N", "2i", 0.0251, 0.5282, 0.6587], ["N", "2i", 0.0318, 0.2019, 0.9826], ["N", "2i", 0.47, 0.2788, 0.5324], ["N", "2i", 0.479, 0.6381, 0.1783], ["N", "2i", 0.4789, 0.9545, 0.85]], "relaxed_in": "r²SCAN", "starting_structure": "a calculated one from the Alexandria database"}, "values": {"sites": {"Na1": {"Vzz_1e21_V_per_m2": -0.87, "asymmetry": 0.24, "Vzz_axis": "at 52° to its shortest bond (to N)", "isotope": "23Na", "quadrupole_coupling_size_MHz": 2.18, "highest_NQR_line_MHz": 1.1}, "Na2": {"Vzz_1e21_V_per_m2": -0.84, "asymmetry": 0.49, "Vzz_axis": "at 39° to its shortest bond (to N)", "isotope": "23Na", "quadrupole_coupling_size_MHz": 2.11, "highest_NQR_line_MHz": 1.1}, "Na3": {"Vzz_1e21_V_per_m2": -0.67, "asymmetry": 0.43, "Vzz_axis": "at 47° to its shortest bond (to N)", "isotope": "23Na", "quadrupole_coupling_size_MHz": 1.7, "highest_NQR_line_MHz": 0.873}, "Np1": {"Vzz_1e21_V_per_m2": null}, "Np2": {"Vzz_1e21_V_per_m2": null}, "Nb": {"Vzz_1e21_V_per_m2": 7.9, "asymmetry": 0.73, "isotope": "93Nb", "quadrupole_coupling_size_MHz": 61.1, "highest_NQR_line_MHz": 9.73}, "N1": {"Vzz_1e21_V_per_m2": 1.62, "asymmetry": 0.17, "isotope": "14N", "quadrupole_coupling_size_MHz": 0.803, "highest_NQR_line_MHz": 0.636}, "N2": {"Vzz_1e21_V_per_m2": 1.52, "asymmetry": 0.31, "isotope": "14N", "quadrupole_coupling_size_MHz": 0.749, "highest_NQR_line_MHz": 0.621}, "N3": {"Vzz_1e21_V_per_m2": -0.91, "asymmetry": 0.57, "isotope": "14N", "quadrupole_coupling_size_MHz": 0.451, "highest_NQR_line_MHz": 0.402}, "N4": {"Vzz_1e21_V_per_m2": 1.5, "asymmetry": 0.39, "isotope": "14N", "quadrupole_coupling_size_MHz": 0.742, "highest_NQR_line_MHz": 0.629}, "N5": {"Vzz_1e21_V_per_m2": -0.99, "asymmetry": 0.53, "isotope": "14N", "quadrupole_coupling_size_MHz": 0.489, "highest_NQR_line_MHz": 0.431}, "N6": {"Vzz_1e21_V_per_m2": 1.21, "asymmetry": 0.12, "isotope": "14N", "quadrupole_coupling_size_MHz": 0.6, "highest_NQR_line_MHz": 0.468}}}, "ground_state": {"method": "r²SCAN", "program": "dft", "energy_above_hull_meV_per_atom": 9, "magnetic_order": "antiferromagnetic"}, "notes_on_the_results": {"notes": ["In 10²¹ V/m², Vzz comes out as +71.2 (asymmetry 0.18) at Np1 and +64.0 (asymmetry 0.24) at Np2. That isn't given as a value, since the f shell may be partly filled, and this calculation can't be relied on for which of its orbitals are filled.", "The remaining notes are on the crystal's structure and ground state.", "The crystal's relaxation began in space group C2/m with 12 atoms in the primitive cell, and didn't keep that symmetry.", "Against the structure on which the magnetic orders were first compared, the lowest one's relaxation strains the crystal by up to 1.8% and shifts atoms by up to 0.13 Å.", "The ground state's band edges weren't searched for again with spin–orbit coupling, so its gap with that may be too wide."]}, "run_times": {"this_property": ["r²SCAN single point with electric field gradients, with its SCF unconverged (48 atoms, 192 k-points, spin-polarised): 31 min on 16 vCPUs (AMD EPYC).", "r²SCAN single point with electric field gradients (48 atoms, 192 k-points, spin-polarised): 25 min on 16 vCPUs (AMD EPYC).", "Together these used 15 vCPU-hours."]}}